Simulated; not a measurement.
{"formula": "Ca2Ni15Zn2", "space_group": "R-3m", "property": "magnetocrystalline anisotropy and orbital moments", "method": {"name": "r²SCAN with spin–orbit coupling, in the projected form, by second variation, summed by tetrahedra, without the spins' canting", "program": "dft", "known_error": "On 20 ferromagnetic metals in our tests, given their measured structures and orders, it had the measured easy direction for 16 and the anisotropy constant within a factor of two for 10, but another order can reverse its sign. r²SCAN has no unique form for spins that can tilt. On 60 random magnets with small cells, in the DFT code but with smearing, older PAW data and coarser k-meshes, the spin–orbit part in its multicollinear form, which we trust less, differed from the projected form's by a median of 21%, and had the other sign for 6."}, "notes": ["The anisotropy field is 2K/M, the magnetic hardness is √(K/μ₀M²), and the bound on the energy product is for a coercivity as large as that field.", "The anisotropy is for 0 K, and includes the dipolar energy. We haven't tested the orbital moments against measurements.", "An element's sites are numbered as they come in the structure.", "The remaining notes are on the crystal's structure and ground state.", "r²SCAN can give a metal moments that are too large, or that the real one lacks, and can choose the wrong order."], "structure": {"cell": {"a": 8.297, "c": 12.019}, "sites": [["Ca", "6c", 0, 0, 0.3479], ["Ni", "9d", 0.5, 0, 0.5], ["Ni", "18f", 0.2934, 0, 0], ["Ni", "18h", 0.1649, 0.8351, 0.1789], ["Zn", "6c", 0, 0, 0.1014]], "relaxed_in": "r²SCAN", "starting_structure": "a calculated one from the Alexandria database"}, "values": {"anisotropy_constant_MJ_per_m3": 1.73, "anisotropy_energy_meV_per_magnetic_atom": 0.17, "easy_axis": "c", "direction_is_clear_of_the_k_point_error": true, "anisotropy_field_T": 12, "magnetic_hardness_parameter": 4.14, "bound_on_the_energy_product_kJ_per_m3": 25, "spin_magnetisation_T": 0.36, "orbital_moments_μB": {"spins along c": {"Ni1": 0.044, "Ni2": 0.05, "Ni3": 0.041}, "spins along a": {"Ni1": 0.036, "Ni2": 0.046, "Ni3": 0.04}}}, "ground_state": {"method": "r²SCAN", "program": "dft", "energy_above_hull_meV_per_atom": 18, "magnetic_order": "ferromagnetic"}, "notes_on_the_results": {"notes": ["Spin–orbit coupling is added to the collinear state by second variation. In r²SCAN the spin moments within atomic spheres are Ca −0.05, Ni1 0.54, Ni2 0.61, Ni3 0.55 μB.", "The easy axis is c. Spins at right angles to it, along a, cost 0.172 meV per magnetic atom more, so K = 1.73 MJ/m³, to within about 0.23 from the k-points and how they are summed.", "In meV per magnetic atom, the energy along a less that along c is made of +0.124 from spin–orbit coupling in second variation with smearing, +0.046 from removing the smearing and +0.001 from the dipolar fields between the atoms (without a sample's shape). Half the change in each element's spin–orbit energy is Ca +0.000, Ni +0.120, Zn +0.001. That splits what two elements cause together equally between them, and would add up to the first part if second order were exact.", "Orbital moments are means over a site's atoms, projected on orthogonalised (Löwdin) atomic orbitals, in second variation, and positive where parallel to the atom's spin.", "The dipolar part is summed over the spin density of the run without spin–orbit coupling. It leaves out each atom's field on itself, taking an atom to be all the points that lie nearest to it.", "In its projected form, r²SCAN sees the spin density only along the direction that is being tested, so a tilt of the spins away from that direction has no exchange field. Symmetry lets the spins cant when they lie along some of these directions. The projected form leaves out the energy of that canting, which can exceed the whole anisotropy, and reverse its sign.", "The finest k-mesh has 4,725 points. The directions' energies are summed on it by tetrahedra, which have no smearing but converge more slowly with the k-mesh. The density, the spin and orbital moments and the elements' shares have a Gaussian smearing of 0.1 eV. The PAW data and the cutoff, of 528 eV, are the defaults of the DFT code."]}, "run_times": {"this_property": ["r²SCAN single point (19 atoms, 175 k-points, spin-polarised): 35 s on 8 vCPUs (Intel Xeon).", "NumPy and SciPy, dipolar sum over the spin density: 9 s on 8 vCPUs (Intel Xeon).", "r²SCAN single point with force-theorem magnetic anisotropy, continued from the converged state, 2 runs (19 atoms, 175 k-points, spin-polarised): 5.6 min (1,400-point k-mesh for the non-self-consistent bands) and 24 min (4,725-point k-mesh for the non-self-consistent bands) on 8 vCPUs (Intel Xeon).", "Together these used 4.0 vCPU-hours."]}}